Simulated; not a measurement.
{"formula": "BaSrCu", "space_group": "Pm", "property": "relaxed structure and formation energy", "method": {"name": "r²SCAN+rVV10", "program": "dft", "known_error": "On crystals of molecules or chains in our tests, it missed measured formation enthalpies by 0.07 eV per atom and volumes by 3% on average. Its competing phases and elements may have used any of our builds. Put on one zero, their energies agreed within 0.13 meV per atom in nine of ten, but about one magnetic run in fifty ended in another state."}, "notes": ["A learned potential took the relaxation's first steps, and DFT finished it. No distortion of lower symmetry was looked for, except any that an order of spins or orbitals brings, so the crystal may be unstable against one.", "The hull is built from a list of measured and predicted phases of these elements, in the same method. Most of those were relaxed by a learned potential and then loosely by DFT, which in a few left the potential's cell as it was.", "In our tests the cohesive energies of 22 transition metals missed by 0.4 eV per atom on average, and a compound carries its elements' errors in proportion.", "The states at the Fermi level are averaged over about 0.1 eV.", "A label such as Ba1 counts that element's sites, in the structure's order.", "The formation energy is relative to bcc Ba, fcc Sr (ferromagnetic in r²SCAN+rVV10, unlike the real metal; the moments lower that metal by about 8 meV per Sr atom) and fcc Cu.", "Our list of phases has no other structure of this formula, so none was compared."], "caution": "Some of these results are doubtful; see the notes after them.", "values": {"formation_energy_eV_per_atom": 0.025, "energy_above_hull_meV_per_atom": 63, "cohesive_energy_eV_per_atom": 2.74, "band_gap_eV": 0.0, "states_at_fermi_level_per_eV_per_atom": 0.59, "unenhanced_sommerfeld_coefficient_mJ_per_K2_per_mol_of_atoms": 1.38, "density_g_per_cm3": 3.71, "volume_Å3_per_atom": 43.03, "magnetic_order": "ferromagnetic", "kind_of_order_is_decided_in_this_method": false, "net_moment_μB_per_formula_unit": 0.1, "dimensions_of_bonding": 1, "is_polar": true, "nearest_neighbours_Å": {"Cu–Cu": 2.42, "Sr–Cu": 3.04, "Ba–Cu": 3.19}, "neighbours": {"Ba1": "3 Cu (1 at 3.19 and 2 at 3.29 Å) and 1 Ba at 4.06 Å", "Ba2": "3 Cu (1 at 3.24 and 2 at 3.32 Å) and 1 Ba at 4.06 Å", "Sr1": "3 Cu (1 at 3.10 and 2 at 3.22 Å) and 1 Sr at 3.96 Å", "Sr2": "3 Cu (1 at 3.04 and 2 at 3.20 Å) and 1 Sr at 3.96 Å", "Cu1": "2 Cu at 2.42 Å (128° apart), 2 Ba at 3.19 and 3.24 Å and 4 Sr (2 at 3.20 and 2 at 3.22 Å)", "Cu2": "2 Cu at 2.42 Å (128° apart), 2 Sr at 3.04 and 3.10 Å and 4 Ba (2 at 3.29 and 2 at 3.32 Å)"}, "lowest_mixture_of_other_formulas": [{"formula": "SrCu", "space_group": "P6_3/mmc", "share_of_atoms": 0.538, "formation_energy_eV_per_atom": -0.051, "structure_is_from": "the Materials Project"}, {"formula": "Ba13Sr2", "space_group": "P-1", "share_of_atoms": 0.385, "formation_energy_eV_per_atom": -0.021, "structure_is_from": "Alexandria"}, {"formula": "SrCu5", "space_group": "P6/mmm", "share_of_atoms": 0.077, "formation_energy_eV_per_atom": -0.036, "structure_is_from": "the Materials Project"}], "energy_above_that_mixture_meV_per_atom": 63}, "structure": {"cell": {"a": 7.678, "b": 4.35, "c": 8.18, "beta": 109.1}, "sites": [["Ba", "1a", 0, 0, 0], ["Ba", "1a", 0.1584, 0, 0.5252], ["Sr", "1b", 0.503, 0.5, 0.0247], ["Sr", "1b", 0.6521, 0.5, 0.5366], ["Cu", "1a", 0.407, 0, 0.2728], ["Cu", "1b", 0.2685, 0.5, 0.2689]], "relaxed_in": "r²SCAN+rVV10", "before_relaxation": {"source": "a calculated one from the Alexandria database", "space_group": "Pm", "cell": {"a": 7.614, "b": 4.404, "c": 8.263, "beta": 108.76}, "sites": [["Ba", "1a", 0, 0, 0], ["Ba", "1a", 0.1822, 0, 0.5311], ["Sr", "1b", 0.4995, 0.5, 0.0117], ["Sr", "1b", 0.6687, 0.5, 0.5255], ["Cu", "1a", 0.423, 0, 0.2658], ["Cu", "1b", 0.273, 0.5, 0.2653]]}}, "notes_on_the_results": {"notes": ["The strongest bonds, judged by their lengths, form chains, and the shortest contact between those is Ba–Sr at 4.43 Å.", "The magnetic order is undecided, since no order with opposed spins was tried. DFT often gives a metal weak moments that the real one lacks, so this one's may not be real.", "The Ba–Sr contact of 4.43 Å isn't counted as a bond, but is at most 5% longer than the mean of the bonds in the metals Ba and Sr, so the crystal's bonding may well be three-dimensional after all."]}, "run_times": {"relaxation_and_ground_state": ["The learned potential PET-MAD, first guess at the structure, which DFT may not use (6 atoms): 13 s on 4 vCPUs (AMD EPYC).", "r²SCAN+rVV10 single point, 2 runs (6 atoms): 14 s (140 k-points, light settings) and 48 s (36 k-points, spin-polarised) on 4 vCPUs.", "r²SCAN+rVV10 single point, 2 runs (6 atoms, 140 k-points, spin-polarised, light settings): 12 to 26 s each on 16 vCPUs (AMD EPYC).", "r²SCAN+rVV10 relaxation, 4 runs (6 atoms): from 21 s (144 k-points, 7 steps) to 4.2 min (360 k-points, spin-polarised, 6 steps) on 16 vCPUs (AMD EPYC), summing to 7.4 min.", "r²SCAN+rVV10 single point with band energies (6 atoms, 360 k-points, bands at 261 k-points, spin-polarised): 1.9 min on 16 vCPUs (AMD EPYC).", "Together these used 2.7 vCPU-hours."]}}